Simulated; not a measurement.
{"formula": "Zr2ZnN", "space_group": "Cmcm", "property": "relaxed structure and formation energy", "method": {"name": "r²SCAN", "program": "dft", "known_error": "On compounds other than oxides and halides in our tests, it missed measured formation enthalpies by 0.06 eV per atom and volumes by 1.6% on average. Its competing phases and elements may have used any of our builds. Put on one zero, their energies agreed within 0.13 meV per atom in nine of ten, but about one magnetic run in fifty ended in another state."}, "notes": ["A learned potential took the relaxation's first steps, and DFT finished it. No distortion of lower symmetry was looked for, except any that an order of spins or orbitals brings, so the crystal may be unstable against one.", "The hull is built from a list of measured and predicted phases of these elements, in the same method. Most of those were relaxed by a learned potential and then loosely by DFT, which in a few left the potential's cell as it was.", "In our tests the cohesive energies of 22 transition metals missed by 0.4 eV per atom on average, and a compound carries its elements' errors in proportion.", "The states at the Fermi level are averaged over about 0.1 eV.", "A label such as Zr1 counts that element's sites, in the structure's order.", "The formation energy is relative to ω-Zr (lower in r²SCAN than its usual form), hcp Zn and N₂ molecules.", "Our list of phases has no other structure of this formula, so none was compared."], "structure": {"cell": {"a": 3.282, "b": 17.129, "c": 4.44}, "sites": [["Zr", "4c", 0, 0.106, 0.25], ["Zr", "4c", 0, 0.2902, 0.25], ["Zn", "4c", 0, 0.461, 0.25], ["N", "4c", 0, 0.6975, 0.25]], "relaxed_in": "r²SCAN", "before_relaxation": {"source": "a calculated one, made by putting other elements into a structure from the Materials Project or the Crystallography Open Database and relaxing it with the learned potential PET-OMat", "space_group": "Cmcm", "cell": {"a": 3.279, "b": 17.077, "c": 4.498}, "sites": [["Zr", "4c", 0, 0.1053, 0.25], ["Zr", "4c", 0, 0.2884, 0.25], ["Zn", "4c", 0, 0.4585, 0.25], ["N", "4c", 0, 0.6969, 0.25]]}}, "values": {"formation_energy_eV_per_atom": -1.149, "energy_above_hull_meV_per_atom": 27, "cohesive_energy_eV_per_atom": 5.56, "band_gap_eV": 0.0, "states_at_fermi_level_per_eV_per_atom": 0.48, "unenhanced_sommerfeld_coefficient_mJ_per_K2_per_mol_of_atoms": 1.13, "density_g_per_cm3": 6.97, "volume_Å3_per_atom": 15.6, "magnetic_order": "none", "dimensions_of_bonding": 3, "is_polar": false, "nearest_neighbours_Å": {"Zr–N": 2.23, "Zn–Zn": 2.59}, "neighbours": {"Zr1": "2 N at 2.27 Å (93° apart), 6 Zn (2 at 2.98 and 4 at 2.99 Å) and 7 Zr (1 at 3.16 and 6 at 3.28 Å)", "Zr2": "4 N (2 at 2.23 and 2 at 2.28 Å), 1 Zn at 2.92 Å and 11 Zr (4 at 3.09, 1 at 3.16 and 6 at 3.28 Å)", "Zn": "4 Zn (2 at 2.59 and 2 at 3.28 Å, the nearest two 118° apart) and 7 Zr (1 at 2.92, 2 at 2.98 and 4 at 2.99 Å)", "N": "6 Zr (2 at 2.23, 2 at 2.27 and 2 at 2.28 Å) [NZr₆ octahedron, angles 86 to 94°]"}, "lowest_mixture_of_other_formulas": [{"formula": "Zr3Zn3N", "space_group": "Fd-3m", "share_of_atoms": 0.438, "formation_energy_eV_per_atom": -0.849, "structure_is_from": "the Materials Project"}, {"formula": "Zr3ZnN", "space_group": "Cmcm", "share_of_atoms": 0.312, "formation_energy_eV_per_atom": -1.012, "structure_is_from": "the Materials Project"}, {"formula": "ZrN", "space_group": "P6_3/mmc", "share_of_atoms": 0.25, "formation_energy_eV_per_atom": -1.953, "structure_is_from": "our own calculations"}], "energy_above_that_mixture_meV_per_atom": 27}, "notes_on_the_results": {"notes": ["Through its 2 N, Zr1 shares an edge with 1 Zr, and corners with 8 Zr (Zr–N–Zr 93 to 180°). Through its 4 N, Zr2 shares edges with 5 Zr, and corners with 10 Zr (Zr–N–Zr 92 to 180°). That count leaves out Zn.", "The ZrN in the mixture lies 16 meV per atom below a measured form, which is in space group Fm-3m (COD 1538058).", "The relaxed crystal is itself among the listed phases, one built by analogy with a form of Ti₂ZnN.", "No lower state came from starting with parallel or opposed spins."]}, "run_times": {"relaxation_and_ground_state": ["r²SCAN single point, 9 runs (8 atoms): from 7 s (336 k-points, light settings) to 24 s (336 k-points, spin-polarised, light settings) on 4 vCPUs (AMD EPYC), summing to 2.0 min.", "r²SCAN single point, 4 runs (16 atoms, spin-polarised, light settings): from 8 s (160 k-points) to 31 s (192 k-points) on 16 vCPUs, summing to 62 s.", "r²SCAN relaxation (8 atoms, 336 k-points, 6 steps): 9 s on 16 vCPUs (AMD EPYC).", "r²SCAN single point with band energies (8 atoms, 384 k-points, bands at 292 k-points): 9 s on 16 vCPUs (AMD EPYC).", "Together these used 30 vCPU-minutes."]}}